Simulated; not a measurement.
{"formula": "K2MnF5", "space_group": "C2/c", "property": "magnetic ordering temperature, exchange couplings and magnons", "method": {"name": "r²SCAN+U (U = 1.7 eV on Mn) fit to collinear orders' energies, with a classical Monte Carlo", "program": "The DFT code and UppASD 6.0.2", "known_error": "On oxides and fluorides with a U it was mostly too low, and came within a quarter of the measured ordering temperature for 7 of 9 in our first test but only 1 of 11 in a second, where it gave 0.1 to 2 times the measured one, and it was far too high for a ferromagnetic iodide."}, "notes": ["These values belong to the calculated collinear order, which may well not be the real one, and another order would have others.", "The couplings are from the energies of collinear orders, with the relaxed crystal held. 16 runs were made, in cells of up to 32 atoms. The k-meshes have 24 to 45 points.", "The model leaves out anisotropy, which can hold a collinear order against a small gain.", "The Curie–Weiss temperature is much rougher than an ordering temperature, and can have the wrong sign where couplings compete.", "A coupling's neighbours are the number of such pairs that an atom of its first site has, on average.", "With the same couplings, quantum spins S would have mean-field and Curie–Weiss temperatures (S + 1)/S times as large as these classical ones.", "With a U the couplings and magnons may still be too strong. Classical spins order too low, which can hide that in the temperature.", "The remaining notes are on the crystal's structure and ground state.", "In our tests on five chlorides and bromides, the gap in r²SCAN with a U was up to 1.5 eV too narrow. We have tested no fluoride, whose gap may be several eV too narrow.", "r²SCAN+U can choose the wrong magnetic order, or give one to a crystal that really has none."], "caution": "Some of these results are doubtful; see the notes after them.", "structure": {"cell": {"a": 11.673, "b": 5.738, "c": 8.243, "beta": 110.03}, "sites": [["K", "8f", 0.1638, 0.4608, 0.3318], ["Mn", "4a", 0, 0, 0], ["F", "4e", 0, 0.102, 0.25], ["F", "8f", 0.1177, 0.2333, 0.589], ["F", "8f", 0.1253, 0.2131, 0.0316]], "relaxed_in": "r²SCAN+U (U = 1.7 eV on Mn)", "starting_structure": "a calculated one from the Alexandria database"}, "values": {"neel_temperature_K": null, "mean_field_temperature_K": 97, "curie_weiss_temperature_K": -98, "model_keeps_the_order": false, "magnon_bandwidth_meV": null, "mean_spins_with_what_they_induce_μB": {"Mn": 4.0}, "chief_couplings": [{"pair": "Mn–Mn", "distance_Å": 4.12, "neighbours": 2, "spins": "opposed", "J_meV": -12.6}, {"pair": "Mn–Mn", "distance_Å": 5.74, "neighbours": 2, "spins": "parallel", "J_meV": -0.02}, {"pair": "Mn–Mn", "distance_Å": 6.5, "neighbours": 2, "spins": "parallel", "J_meV": 0.03}, {"pair": "Mn–Mn", "distance_Å": 6.54, "neighbours": 4, "spins": "opposed", "J_meV": 0.0}, {"pair": "Mn–Mn", "distance_Å": 7.07, "neighbours": 4, "spins": "opposed", "J_meV": 0.0}, {"pair": "Mn–Mn", "distance_Å": 8.24, "neighbours": 2, "spins": "parallel", "J_meV": -0.06}]}, "ground_state": {"method": "r²SCAN+U", "program": "dft", "energy_above_hull_meV_per_atom": 0, "magnetic_order": "antiferromagnetic"}, "notes_on_the_results": {"notes": ["They are fitted to E = −Σ J e·e over pairs of unit vectors, so a positive J favours parallel spins. There are 7 couplings, out to 8.2 Å, which take in those of longer bonds. Of the couplings, 1 is too small to tell from none, and taken as none. The fit misses the energies by 0.00 meV per spin, where those energies span 25 meV per spin.", "All of one atom's couplings add up to: Mn +25.1 meV. In such a sum each counts as positive where it favours this order. In the model, parallel spins lie 25 meV per spin above this order, with the structure held.", "Cooled in UppASD, the model ends in a spiral or canted state, 0.03 meV per spin below this order. That gain is 0.3% of the cooled state's energy. In that state the Mn–Mn pairs at 5.74 Å that are parallel in this order have a mean cosine of −0.93, and the Mn–Mn pairs at 6.50 Å that are parallel in this order have a mean cosine of +0.17.", "In a classical Monte Carlo (UppASD) the cooled state orders at 5.4 K, against 97 K in mean field. Since that state isn't the collinear order that was calculated, only the mean-field figure, which is nearly the same for both, is given as a value. Its couplings of over a twentieth of the strongest join the spins only into chains. The Monte Carlo's figure then rests on what little holds the order together, and on the shape of the sample that was simulated, so it isn't given as a value. Whether and where the real crystal orders would also depend on quantum fluctuations and on the anisotropy, which is left out."]}, "run_times": {"this_property": ["r²SCAN+U single point, 15 runs (spin-polarised): from 9 s (16 atoms, 45 k-points) to 29 s (32 atoms, 24 k-points) on 16 vCPUs, summing to 4.1 min.", "r²SCAN+U single point (16 atoms, 45 k-points, spin-polarised): 18 s on 4 vCPUs (Intel Xeon).", "UppASD, classical Heisenberg Monte Carlo temperature scan with the model's ground state (2 spins and 16 couplings per cell, supercells of some thousands of spins): 41 s on 16 vCPUs (AMD EPYC).", "Together these used 77 vCPU-minutes."]}}